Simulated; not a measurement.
{"formula": "CuGaSeS", "space_group": "I2_12_12_1", "property": "point defect", "of": {"defect": "interstitial H"}, "method": {"name": "HSE06 supercell at one k-point, with the atoms held where r²SCAN left them after a search in PBEsol, and corrected for its size", "program": "VASP 6.6.1, with our DFT code for the band gap and the permittivities, and pydefect 0.10.1 for the correction", "known_error": "Hydrogen's levels were 0.09 eV from measured ones on average in eight semiconductors."}, "notes": ["Charges from +1 to −1 were calculated, in a supercell of 48 atoms whose images lie 10.2 Å apart. There, at one mean-value k-point, away from Γ, VASP relaxed twelve defect structures with PBEsol, and then, with r²SCAN, the best at each charge that the defect held. A relaxation stops, often at its first step in the second functional, once it is predicted to gain under 4 meV more in the first or 8 meV in the second, and that gain is counted. One that runs out of steps may have up to 50 meV left. The size correction (after Kumagai and Oba) uses a static permittivity of 10.4 to 11.2 by axis.", "Only its likeliest places were calculated, so a lower one may have been missed. Only the nearest neighbours are listed, so longer bonds may be left out.", "The remaining notes are on the crystal's structure and ground state.", "r²SCAN puts Cu's and Ag's filled d levels too high, so such a compound's gap is typically 0.6 to 1.1 eV too narrow, and can close."], "values": {"host_band_gap_eV": 1.74, "stable_charges": [1, -1], "transition_levels": [{"charges": "+1/-1", "above_valence_band_eV": 1.14, "below_conduction_band_eV": 0.6}]}, "structure": {"cell": {"a": 5.437, "b": 5.477, "c": 10.821}, "sites": [["Cu", "4c", 0, 0.25, 0.1101], ["Ga", "4c", 0, 0.25, 0.6216], ["Se", "4a", 0.7593, 0, 0.25], ["S", "4b", 0.25, 0.9949, 0]], "relaxed_in": "r²SCAN", "starting_structure": "a calculated one from the Materials Project"}, "ground_state": {"method": "r²SCAN", "program": "our DFT code", "energy_above_hull_meV_per_atom": 8, "magnetic_order": "none"}, "notes_on_the_results": {"notes": ["VASP then ran HSE06 on two of the defect's structures and on the perfect cell, with the atoms held. Those are the states that were stable in r²SCAN or might become so, and the hybrid hasn't tested any other charge. The valence-band top is the perfect cell's highest level, moved by r²SCAN's step from its k-point to the true top, and the gap of 1.7 eV is HSE06's by our DFT code.", "As the Fermi level rises through the gap, the defect's charge goes from +1 to −1. (+1/−1) lies 1.14 eV above the valence-band top and 0.60 eV below the conduction-band bottom. It takes more than one electron at once (negative U), and there the charge 0 lies 0.58 eV higher by a hydrogen-like estimate.", "Counting from the valence-band top, the study from r²SCAN's energies, in the same gap, has (+1/−1) at 1.09 eV.", "At a charge of +1, it has 1 S at 1.40 Å, and one Cu atom has moved 0.7 Å away from it. At a charge of −1, it has 2 Ga at 1.76 Å."]}, "run_times": {"this_property": ["Our DFT code, r²SCAN single point (8 atoms, 72 k-points): 7 s on 4 vCPUs (Intel Xeon 6975P-C).", "Our DFT code, HSE06 single point with band energies (8 atoms, 5×5×5 k-mesh, bands at 1 k-point): 80 s on 16 vCPUs (AMD EPYC).", "Our DFT code, r²SCAN single point with band energies (8 atoms, 128 k-points, bands at 4 k-points): 19 s on 4 vCPUs (AMD EPYC).", "Our DFT code, r²SCAN DFPT Γ-point phonons, permittivity and Born charges with their ground state (8 atoms, 128 k-points, 10×10×10 k-mesh for the density and further k-points of its own for the field's response): 81 s on 16 vCPUs (AMD EPYC).", "pydefect, finite-size charge corrections, 14 runs: 2 to 3 s each on 4 vCPUs (Intel Xeon), summing to 30 s.", "Its runs, timed or not, include those on the perfect crystal, and the semilocal search for the defect's structures."]}}